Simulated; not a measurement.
{"film": "amorphous Ga–Zn oxide (Ga:Zn = 1:2)", "defect": "one added H", "method": "Plane-wave PAW DFT in our DFT code, at the one k-point (¼, ¼, ¼) and at the film's own fixed lattice. r²SCAN found the structures, with the middle of a smooth cutoff at 330 eV in the searches and then at 540 eV. HSE06, DD-PBE0 and HISS are single points at those structures, at 510 eV. DD-PBE0 has 1/ε∞ = 0.302 of exact exchange, by the film's calculated ε∞, and HISS is a double range-separated hybrid. An even number of electrons was relaxed without spin, and then tested for a lower magnetic state in r²SCAN, but in the hybrids only at saddles with a narrow gap. \"HSE06, relaxed\" is no single point, but has each structure converged again in HSE06. At each charge DFT relaxed starting structures about the site, and for a full shell that stayed there a learned potential proposed more. The lowest form at the site was taken, which needn't be the lowest in the cell. Where hops were searched, it then settled, step by step, into any lower minimum that it reaches with its electrons kept, either over less than 0.2 eV or, if that minimum is no hop away, by a way no higher than its lowest hop. Values are for the settled form unless they say otherwise. H was searched throughout one sphere, of radius 3.5 Å about an O, so its forms lie at different places. At +1 it's a hydroxyl. At −1 it was searched as H⁻ on metal, and separately as a hydroxyl beside two electrons that metals trap within 4.2 Å of the H, and a level takes the lower of those in each method unless it says otherwise. That second search mostly began by drawing two metals together as the O between them made way. It had no learned potential, hops or settling, so how fast its form arises is unknown, and charge 0 wasn't started from it. A formation energy has the Fermi level at the conduction edge, counts O from ½O₂ and H from ½H₂ at rest, and has Kumagai and Oba's correction for a charge's images. A level (q/q′) is the Fermi level at which those charges tie. Levels are counted from the same method's conduction edge in the perfect cell, with its atoms at rest, so a negative one is in the gap and a positive one in the band. A hop moves an O or H by over 1.5 Å to another site, or changes what an H is bonded to. It keeps any trapped electrons at every minimum and saddle on its way, and in r²SCAN has a barrier back of at least 0.15 eV. Its barrier is r²SCAN's highest saddle over the start, with no zero-point energy or correction for images. Where it has several, those within 0.1 eV of that one were tested too, and some lower ones, as where its prefactor is large. Its rate adds the waiting time over any of them that lengthens the wait by a quarter or more in some method. An untested one may still be the slowest. A rate is along that one way, and counts no time in any minimum but the start. A hop's end may fall further. A single hop may be undone, so these aren't the activation energies of diffusion. Rates are from harmonic transition-state theory with quantum modes and no thermal expansion, times Skodje and Truhlar's tunnelling factor for a parabolic barrier. A prefactor is one saddle's rate divided by exp(−barrier/kT), so it includes the zero-point energy, which the barrier leaves out. Every method's rate has r²SCAN's prefactor, in which any other mode within 15 cm⁻¹ of zero counts as 15. A site that has no such form, as one that traps nothing, has no value. A hop is a site's lowest of its sort in r²SCAN, even where the defect would sooner ionise. A site has no value where none of that sort was converged, and may have none where its search suggests a lower one, so those that have one needn't be typical. Nor has it one in a method in which the hop is shallow, with a filled level at its start or a counted saddle over the conduction edge or within 0.3 eV of it. Two sites of a cell that give the same values, as where they lead to one form, count once. Each quantity is over the sites that have it in all the methods shown, and a method that lacks over a fifth of its sites isn't shown. Sites are grouped by the metals about the vacant site, the hydroxyl's O or the hydride, and for a level about the O that was taken out.", "film's_making": "The film is modelled by 7 cubic, periodic and stoichiometric cells of 156 atoms, with no surface and no hydrogen of their own. A learned potential cooled each from a melt, at 30 K/ps from 1,900 to 700 K, at no pressure. Most compositions were cooled more slowly, but those like this one then tend to crystallise. 1 more of this film's cells was dropped for beginning to crystallise. r²SCAN relaxed the cells to zero pressure, though a cube keeps a shear stress of about 1 GPa, and aged them: it put a vacancy (neutral, and +2) or a proton at each O, or a hydride beside each metal atom, relaxed, undid that and relaxed again, and kept any form that was over 0.04 eV lower with no O–O or metal–metal bond. A wider search can still find lower ones. A sputtered or ALD film isn't made so, and its structure may differ.", "known_errors": {"levels": "At 34 sites r²SCAN's search was repeated with twice the effort and another seed. Of their 60 forms, 49 kept their energy within 0.05 eV. Seven came out lower, by up to 0.4 eV (about 30% of r²SCAN's gap), and four higher, by up to 0.75. Forms in five compositions were relaxed again in cells eight times as large, in r²SCAN at the lower cutoff and with no new search. Some bare vacancies then gave their electrons to the band, and fell by 0.4 to 1.5 eV (30% of r²SCAN's gap or more), so the small cell can hold forms that a film wouldn't. They were all three neutral ones whose filled level lay within 0.3 eV of the conduction edge, three of 13 from there to 0.7, and seven of nine at +1 within 0.6, but none of 13 deeper forms. With electrons kept at the defect, 39 levels moved by 0.05 eV (root mean square; 4% of that gap), and 81 formation energies by 0.06, but 20 others, in which more than five atoms move over 0.5 Å, by 0.18 (15%). At the same structures, 16 r²SCAN levels differed in VASP by 0.04 eV, and 40 formation energies by 0.07 (root mean squares; 3 and 5% of the gap). From each method's conduction edge, 29 levels lay on average 0.57 eV higher in r²SCAN than in the RPA with G₀W₀'s edge, and 0.40 higher in HSE06 (19 and 14% of G₀W₀'s gap). DD-PBE0's and HISS's differed from the RPA's by 2 and 5% of it (root mean squares), though their gaps are 17% wider. Those tests were made before the hydroxyl was searched at −1. With about twice the starts its energy stayed within 0.05 eV at 17 of 24 sites, fell at six, by up to 0.3 eV (about 25% of r²SCAN's gap), and rose at one, by 0.4. A site then also starts from the whole cell's other minima, which lowered about one in eight, by a median of 0.3 eV and up to 1.2. Others may be missed by as much. In cells eight times as large, 20 forms with two electrons trapped beside one H were relaxed again too. Five of the nine whose filled level lay over r²SCAN's conduction edge or within 0.3 eV of it gave them to the band, but none of 11 deeper ones. With their electrons kept, their levels moved by 0.05 eV (root mean square; 3% of r²SCAN's gap). With the hydroxyl, 13 r²SCAN levels differed in VASP by 0.02 eV (2% of the gap), and 11 lay on average 0.57 eV over the RPA's, HSE06's 0.36 over, DD-PBE0's 0.04 under and HISS's 0.06 over (19, 12, 1 and 2% of G₀W₀'s gap). The correction for images puts its whole charge at the H, which by a model of two point charges lowers its level by about 0.02 eV.", "hops": "At 34 sites r²SCAN's search was repeated with twice the effort and another seed. Of their 50 lowest barriers, 37 stayed within 0.05 eV. The rest moved by a median of 24%, and three several-fold, mostly as the defect began in another form. At the full cutoff and with opposite finite differences, 12 hops' r²SCAN prefactors moved by 0.08 of a decade (root mean square; 20%), but the harmonic approximation itself wasn't tested. Converged again in cells eight times as large, in r²SCAN at the lower cutoff, 61 barriers moved by 0.10 eV (root mean square; 12% of their mean), and most where the defect rearranges the film widely. Nine more had saddles whose filled level lay over r²SCAN's conduction edge or within 0.3 eV of it, and at least four of those ionised. Even with their electrons kept at the defect, the nine fell by 25% on average (17% in HSE06 at those structures), and two by over 75%. At the same structures, 31 r²SCAN barriers differed in VASP by 0.05 eV (root mean square; 6%). Against the RPA at the same structures, 36 barriers of defects with H were on average 12% lower in r²SCAN, and 7 to 8% in HSE06 and DD-PBE0, while HISS's scattered by 12%. For 24 of bare vacancies, the root mean square difference was 5% in HSE06 and DD-PBE0, 10% in r²SCAN and 14% in HISS. "}, "lab_check": {"levels": "We found no measured thermodynamic level or formation energy of this defect in an amorphous film, so those and their trends with composition are unchecked. r²SCAN and HSE06 make H a shallow donor in crystalline ZnO, In₂O₃ and β-Ga₂O₃, as H or muonium is observed to be, while DD-PBE0 and HISS put its (+1/−1) level 0.3 eV under β-Ga₂O₃'s conduction edge. In dense amorphous InGaZnO₄ each method makes the lowest H⁺ stabler than the lowest H⁻ up to the conduction edge, in all eight cells, and in HSE06 no neutral atom was stable at any of 58 sites, as measured carriers and muons imply. A hydroxyl beside two trapped electrons, which was searched after that check, is stabler than the cell's lowest H⁺ at the edge in one of them in DD-PBE0 and HISS, and in none in r²SCAN or HSE06. With no bar set, H⁻'s filled level there (at the 50 or so sites where it stood out from the valence band) was on average 27% shallower in HSE06 than a measured state that grows with H but may be OH's, and 3 to 6% deeper in HISS and DD-PBE0. Five of hydrogen's harmonic wavenumbers in crystalline ZnO and In₂O₃ were 5.3% from measured ones in r²SCAN (root mean square, with the stretches' anharmonicity taken out), which just misses our bar of 5%. HSE06's gap of amorphous InGaZnO₄ is 21% under measured ones, and DD-PBE0's and HISS's are 8 to 9% over.", "hops": "We found no measurement of single hops in a film, or of H⁻'s, so only H⁺'s long-range diffusion was tested. For H⁺ in crystalline In₂O₃, HSE06's diffusivity at 450 °C was 6 times the measured one, within our bar of 30 times, but its activation energy was 44% (0.21 eV) too high, which misses our bar of 25%. In amorphous InGaZnO₄, HSE06's diffusivity (a geometric mean of eight cells) was off from four measured ones by a factor of 12 (from the logarithms' root mean square), within the bar of 30, being about 12 times too low at 100 °C and 19 times too high at 400. Its activation energy was 54% (0.44 eV) over the slope through those four, which misses the bar of 25%, and the other methods' were 46 to 68% over. The search was widened after the first comparison, in which HSE06 had a factor of 14 and 61%. The four are from one study, by way of a later paper's figure, of films rich in H whose ratio we took to be 1:1:1, and don't lie on one line: deuterium's slope up to 200 °C is 0.89 eV, and H's from 300 °C is 1.29. In crystalline ZnO, where we set no bar as measured slopes disagree, HSE06's diffusivity at 300 °C was about 85 times two measured ones, which traps may lower. Models of films' anneals and transistors' drift that were built on like calculations have missed their tests against measurements."}, "density_g/cm³": 5.14, "sites": "28 in 7 cells, each chosen at random, apart from its cell's others", "of_which_are_in_a_lower_form_of_their_cell,_to_which_the_defect_led,_and_needn't_be_typical": 2, "mean_gap_eV": {"r²SCAN": 1.54, "HSE06": 2.76, "DD-PBE0": 3.98, "HISS": 3.67, "HSE06, relaxed": 2.79}, "sites_that_trap_no_further_electrons_in_r²SCAN,_which_alone_searched_them": 0, "other_sites_by_their_stable_charge_at_the_conduction_edge,_before_any_hop": {"r²SCAN": {"+1": 28}, "HSE06": {"+1": 28}, "DD-PBE0": {"−1": 23, "+1": 5}, "HISS": {"+1": 18, "−1": 10}, "HSE06, relaxed": {"+1": 27}}, "sites_whose_lowest_way_out_found_in_r²SCAN_is_to_ionise,_by_charge": {"−1": 1}, "the level (+1/−1) from the conduction edge, in eV": {"sites": 27, "mean": {"r²SCAN": 0.55, "HSE06": 0.33, "DD-PBE0": -0.15, "HISS": 0.03, "HSE06, relaxed": 0.31}, "standard_deviation": {"r²SCAN": 0.15, "HSE06": 0.15, "DD-PBE0": 0.16, "HISS": 0.17, "HSE06, relaxed": 0.15}, "least": {"r²SCAN": 0.35, "HSE06": 0.12, "DD-PBE0": -0.38, "HISS": -0.27, "HSE06, relaxed": 0.1}, "most": {"r²SCAN": 0.98, "HSE06": 0.77, "DD-PBE0": 0.3, "HISS": 0.4, "HSE06, relaxed": 0.75}, "note": "At 4 of those 27 sites it rests on a form that is shallow in r²SCAN, with a filled level over the conduction edge or within 0.3 eV of it, and half or more of such forms ionised in a larger cell."}, "the level (+1/−1) from the conduction edge once each charge has made the most downhill of its lowest few hops, if any, in eV": {"sites": 27, "mean": {"r²SCAN": 0.55, "HSE06": 0.33, "DD-PBE0": -0.15, "HISS": 0.03, "HSE06, relaxed": 0.31}, "standard_deviation": {"r²SCAN": 0.16, "HSE06": 0.17, "DD-PBE0": 0.17, "HISS": 0.18, "HSE06, relaxed": 0.17}, "least": {"r²SCAN": 0.32, "HSE06": 0.1, "DD-PBE0": -0.38, "HISS": -0.27, "HSE06, relaxed": 0.09}, "most": {"r²SCAN": 0.98, "HSE06": 0.77, "DD-PBE0": 0.3, "HISS": 0.4, "HSE06, relaxed": 0.75}, "note": "At 4 of those 27 sites it rests on a form that is shallow in r²SCAN, with a filled level over the conduction edge or within 0.3 eV of it, and half or more of such forms ionised in a larger cell."}, "the formation energy at charge +1, in eV": {"sites": 27, "mean": {"r²SCAN": -0.58, "HSE06": -0.33, "DD-PBE0": 0.16, "HISS": 0.0, "HSE06, relaxed": -0.31}, "standard_deviation": {"r²SCAN": 0.23, "HSE06": 0.24, "DD-PBE0": 0.25, "HISS": 0.27, "HSE06, relaxed": 0.24}, "least": {"r²SCAN": -1.29, "HSE06": -1.07, "DD-PBE0": -0.59, "HISS": -0.78, "HSE06, relaxed": -1.05}, "most": {"r²SCAN": -0.27, "HSE06": -0.01, "DD-PBE0": 0.5, "HISS": 0.39, "HSE06, relaxed": 0.0}, "HSE06's_mean_by_the_metals": {"GaZn": "-0.33 at 6 sites", "GaZn2": "-0.26 at 6 sites", "Zn2": "-0.64 at 4 sites", "Zn3": "-0.30 at 9 sites"}}, "the formation energy at charge −1, in eV": {"sites": 27, "mean": {"r²SCAN": 0.53, "HSE06": 0.34, "DD-PBE0": -0.14, "HISS": 0.06, "HSE06, relaxed": 0.32}, "standard_deviation": {"r²SCAN": 0.24, "HSE06": 0.23, "DD-PBE0": 0.24, "HISS": 0.25, "HSE06, relaxed": 0.24}, "least": {"r²SCAN": 0.16, "HSE06": -0.02, "DD-PBE0": -0.56, "HISS": -0.46, "HSE06, relaxed": -0.03}, "most": {"r²SCAN": 0.98, "HSE06": 0.8, "DD-PBE0": 0.27, "HISS": 0.55, "HSE06, relaxed": 0.78}, "note": "At 4 of those 27 sites it rests on a form that is shallow in r²SCAN, with a filled level over the conduction edge or within 0.3 eV of it, and half or more of such forms ionised in a larger cell."}, "the highest filled Kohn–Sham level with over 8% on H, where that is near or over the valence edge, at charge −1, from the conduction edge, in eV": {"sites": 19, "mean": {"HSE06": -2.33, "DD-PBE0": -3.52, "HISS": -3.15, "HSE06, relaxed": -2.35}, "standard_deviation": {"HSE06": 0.27, "DD-PBE0": 0.28, "HISS": 0.3, "HSE06, relaxed": 0.25}, "least": {"HSE06": -2.81, "DD-PBE0": -4.02, "HISS": -3.64, "HSE06, relaxed": -2.82}, "most": {"HSE06": -1.8, "DD-PBE0": -2.96, "HISS": -2.57, "HSE06, relaxed": -1.84}, "HSE06's_mean_by_the_metals": {"GaZn": "-2.45 at 5 sites", "Zn2": "-2.32 at 11 sites"}, "note": "It leaves out any site whose level is buried in the valence band in one of these methods, and so may be too shallow."}, "the trapped electrons' Kohn–Sham level, where it's the highest filled one, at charge −1, from the conduction edge, in eV": {"sites": 27, "mean": {"r²SCAN": -0.55, "HSE06": -1.23, "DD-PBE0": -2.28, "HISS": -1.75, "HSE06, relaxed": -1.25}, "standard_deviation": {"r²SCAN": 0.31, "HSE06": 0.39, "DD-PBE0": 0.43, "HISS": 0.47, "HSE06, relaxed": 0.33}, "least": {"r²SCAN": -1.18, "HSE06": -1.98, "DD-PBE0": -3.08, "HISS": -2.61, "HSE06, relaxed": -1.96}, "most": {"r²SCAN": -0.02, "HSE06": -0.5, "DD-PBE0": -1.47, "HISS": -0.86, "HSE06, relaxed": -0.63}, "note": "It leaves out any site whose level is buried in the valence band in one of these methods, and so may be too shallow. At 6 of those 27 sites it rests on a form that is shallow in r²SCAN, with a filled level over the conduction edge or within 0.3 eV of it, and half or more of such forms ionised in a larger cell."}, "the level (+1/−1) from the conduction edge with H⁻ alone at −1, in eV": {"sites": 28, "mean": {"r²SCAN": 0.65, "HSE06": 0.44, "DD-PBE0": -0.06, "HISS": 0.11, "HSE06, relaxed": 0.42}, "standard_deviation": {"r²SCAN": 0.16, "HSE06": 0.16, "DD-PBE0": 0.16, "HISS": 0.18, "HSE06, relaxed": 0.16}, "least": {"r²SCAN": 0.35, "HSE06": 0.12, "DD-PBE0": -0.38, "HISS": -0.27, "HSE06, relaxed": 0.1}, "most": {"r²SCAN": 1.06, "HSE06": 0.82, "DD-PBE0": 0.3, "HISS": 0.4, "HSE06, relaxed": 0.8}}, "the formation energy at charge −1 with H⁻ alone, in eV": {"sites": 28, "mean": {"r²SCAN": 0.72, "HSE06": 0.54, "DD-PBE0": 0.03, "HISS": 0.2, "HSE06, relaxed": 0.52}, "standard_deviation": {"r²SCAN": 0.28, "HSE06": 0.28, "DD-PBE0": 0.28, "HISS": 0.32, "HSE06, relaxed": 0.28}, "least": {"r²SCAN": 0.16, "HSE06": -0.02, "DD-PBE0": -0.56, "HISS": -0.46, "HSE06, relaxed": -0.03}, "most": {"r²SCAN": 1.25, "HSE06": 1.1, "DD-PBE0": 0.6, "HISS": 0.79, "HSE06, relaxed": 1.07}, "HSE06's_mean_by_the_metals": {"Ga": "0.51 at 3 sites", "GaZn": "0.56 at 6 sites", "Zn2": "0.53 at 16 sites"}}, "the energy at charge −1 of the hydroxyl beside trapped electrons, over H⁻'s, in eV": {"sites": 27, "mean": {"r²SCAN": -0.14, "HSE06": -0.16, "DD-PBE0": -0.11, "HISS": -0.01, "HSE06, relaxed": -0.17}, "standard_deviation": {"r²SCAN": 0.24, "HSE06": 0.25, "DD-PBE0": 0.27, "HISS": 0.31, "HSE06, relaxed": 0.25}, "least": {"r²SCAN": -0.74, "HSE06": -0.68, "DD-PBE0": -0.61, "HISS": -0.65, "HSE06, relaxed": -0.69}, "most": {"r²SCAN": 0.3, "HSE06": 0.29, "DD-PBE0": 0.42, "HISS": 0.64, "HSE06, relaxed": 0.29}, "note": "At 6 of those 27 sites it rests on a form that is shallow in r²SCAN, with a filled level over the conduction edge or within 0.3 eV of it, and half or more of such forms ionised in a larger cell."}, "the barrier of the lowest hop found at charge +1 (the proton moves to another O), in eV": {"sites": 26, "mean": {"r²SCAN": 0.58, "HSE06": 0.61, "DD-PBE0": 0.63, "HISS": 0.68, "HSE06, relaxed": 0.61}, "standard_deviation": {"r²SCAN": 0.19, "HSE06": 0.2, "DD-PBE0": 0.21, "HISS": 0.25, "HSE06, relaxed": 0.2}, "least": {"r²SCAN": 0.25, "HSE06": 0.27, "DD-PBE0": 0.26, "HISS": 0.23, "HSE06, relaxed": 0.27}, "most": {"r²SCAN": 0.93, "HSE06": 0.99, "DD-PBE0": 1.04, "HISS": 1.16, "HSE06, relaxed": 0.99}, "HSE06's_mean_by_the_metals": {"GaZn": "0.65 at 6 sites", "GaZn2": "0.52 at 6 sites", "Zn2": "0.78 at 4 sites", "Zn3": "0.58 at 8 sites"}}, "log10 of the rate per second of the lowest hop found at charge +1 (the proton moves to another O), at 100 °C": {"sites": 25, "mean": {"r²SCAN": 6.4, "HSE06": 6.1, "DD-PBE0": 5.8, "HISS": 5.2, "HSE06, relaxed": 6.1}, "standard_deviation": {"r²SCAN": 2.8, "HSE06": 2.9, "DD-PBE0": 2.9, "HISS": 3.0, "HSE06, relaxed": 2.9}}, "log10 of the rate per second of the lowest hop found at charge +1 (the proton moves to another O), at 250 °C": {"sites": 25, "mean": {"r²SCAN": 8.3, "HSE06": 8.1, "DD-PBE0": 7.9, "HISS": 7.4, "HSE06, relaxed": 8.1}, "standard_deviation": {"r²SCAN": 2.0, "HSE06": 2.1, "DD-PBE0": 2.0, "HISS": 2.1, "HSE06, relaxed": 2.1}}, "log10 of the rate per second of the lowest hop found at charge +1 (the proton moves to another O), at 400 °C": {"sites": 25, "mean": {"r²SCAN": 9.4, "HSE06": 9.2, "DD-PBE0": 9.0, "HISS": 8.7, "HSE06, relaxed": 9.2}, "standard_deviation": {"r²SCAN": 1.6, "HSE06": 1.6, "DD-PBE0": 1.6, "HISS": 1.7, "HSE06, relaxed": 1.6}}, "the barrier of the lowest hop found at charge −1 (H moves among the metals), in eV": {"sites": 26, "mean": {"r²SCAN": 0.76, "HSE06": 0.77, "DD-PBE0": 0.78, "HISS": 0.8, "HSE06, relaxed": 0.78}, "standard_deviation": {"r²SCAN": 0.3, "HSE06": 0.3, "DD-PBE0": 0.31, "HISS": 0.34, "HSE06, relaxed": 0.3}, "least": {"r²SCAN": 0.38, "HSE06": 0.37, "DD-PBE0": 0.38, "HISS": 0.34, "HSE06, relaxed": 0.37}, "most": {"r²SCAN": 1.55, "HSE06": 1.55, "DD-PBE0": 1.55, "HISS": 1.44, "HSE06, relaxed": 1.54}, "HSE06's_mean_by_the_metals": {"Ga": "1.18 at 3 sites", "GaZn": "0.78 at 5 sites", "Zn2": "0.73 at 15 sites"}, "note": "In r²SCAN the defect would probably ionise first at 1 of them."}, "log10 of the rate per second of the lowest hop found at charge −1 (H moves among the metals), at 100 °C": {"sites": 26, "mean": {"r²SCAN": 2.9, "HSE06": 2.8, "DD-PBE0": 2.7, "HISS": 2.4, "HSE06, relaxed": 2.7}, "standard_deviation": {"r²SCAN": 3.7, "HSE06": 3.8, "DD-PBE0": 3.8, "HISS": 4.0, "HSE06, relaxed": 3.7}}, "log10 of the rate per second of the lowest hop found at charge −1 (H moves among the metals), at 250 °C": {"sites": 26, "mean": {"r²SCAN": 5.8, "HSE06": 5.7, "DD-PBE0": 5.7, "HISS": 5.5, "HSE06, relaxed": 5.7}, "standard_deviation": {"r²SCAN": 2.6, "HSE06": 2.6, "DD-PBE0": 2.6, "HISS": 2.7, "HSE06, relaxed": 2.6}}, "log10 of the rate per second of the lowest hop found at charge −1 (H moves among the metals), at 400 °C": {"sites": 26, "mean": {"r²SCAN": 7.5, "HSE06": 7.4, "DD-PBE0": 7.3, "HISS": 7.2, "HSE06, relaxed": 7.3}, "standard_deviation": {"r²SCAN": 2.0, "HSE06": 2.0, "DD-PBE0": 2.0, "HISS": 2.0, "HSE06, relaxed": 2.0}}, "the barrier of the lowest hop found at charge −1 (from H on metal to a hydroxyl), in eV": {"sites": 23, "mean": {"HSE06": 1.32, "DD-PBE0": 1.39, "HISS": 1.53, "HSE06, relaxed": 1.32}, "standard_deviation": {"HSE06": 0.37, "DD-PBE0": 0.38, "HISS": 0.42, "HSE06, relaxed": 0.37}, "least": {"HSE06": 0.78, "DD-PBE0": 0.83, "HISS": 0.89, "HSE06, relaxed": 0.78}, "most": {"HSE06": 2.11, "DD-PBE0": 2.17, "HISS": 2.31, "HSE06, relaxed": 2.1}, "HSE06's_mean_by_the_metals": {"Ga": "1.62 at 3 sites", "GaZn": "1.26 at 6 sites", "Zn2": "1.30 at 12 sites"}, "note": "In r²SCAN the defect would probably ionise first at 1 of them, and the hop is shallow at 6 of them, where a larger cell would probably lower its barrier."}, "log10 of the rate per second of the lowest hop found at charge −1 (from H on metal to a hydroxyl), at 100 °C": {"sites": 23, "mean": {"HSE06": -3.4, "DD-PBE0": -4.4, "HISS": -6.2, "HSE06, relaxed": -3.4}, "standard_deviation": {"HSE06": 4.6, "DD-PBE0": 4.8, "HISS": 5.2, "HSE06, relaxed": 4.6}}, "log10 of the rate per second of the lowest hop found at charge −1 (from H on metal to a hydroxyl), at 250 °C": {"sites": 23, "mean": {"HSE06": 1.3, "DD-PBE0": 0.6, "HISS": -0.7, "HSE06, relaxed": 1.3}, "standard_deviation": {"HSE06": 3.2, "DD-PBE0": 3.3, "HISS": 3.6, "HSE06, relaxed": 3.2}}, "log10 of the rate per second of the lowest hop found at charge −1 (from H on metal to a hydroxyl), at 400 °C": {"sites": 23, "mean": {"HSE06": 4.0, "DD-PBE0": 3.4, "HISS": 2.4, "HSE06, relaxed": 4.0}, "standard_deviation": {"HSE06": 2.4, "DD-PBE0": 2.5, "HISS": 2.8, "HSE06, relaxed": 2.4}}}